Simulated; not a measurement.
{"formula": "PbUO2(SeO3)2", "space_group": "Pmc2_1", "property": "point defect", "of": {"defect": "Tl on Pb's site", "site": ["Pb", "2b", 0.5, 0.4377, 0.2003]}, "method": {"name": "r²SCAN supercell at one k-point, searched from several starting structures in PBEsol, relaxed in VASP, given its energies by single points in our DFT code, corrected for its size, and set against HSE06's band edges", "program": "VASP 6.6.1 for the supercells' structures, with our DFT code for their energies, our DFT code for the band edges and the permittivity, and pydefect 0.10.1 for the correction", "known_error": "Twenty-four acceptors' levels were 0.26 eV from measured ones on average, and mostly too deep; formation energies were 0.5 eV off for Schottky and Frenkel pairs, nearly all in halides, and a like calculation of neutral oxygen vacancies was 0.8 eV off. All those tests but the oxygen vacancies' had VASP's energies for the supercells, and not our DFT code's. The cells weren't relaxed again in our DFT code, which would usually change the energies only slightly. A capture's relaxation and emission peak are more sensitive to that."}, "notes": ["Only the nearest neighbours are listed, so longer bonds may be left out. In such a compound of Pb, HSE06's gap may be too wide as well as too narrow, and the levels' depths err with it. The edges' error also passes into the formation energies of charged states, and of those with a shallow or localised carrier.", "The remaining notes are on the crystal's structure and ground state.", "Where empty 5f levels set the gap, that in r²SCAN can be far narrower than a hybrid functional's, and we haven't tested it against measurement.", "With spin–orbit coupling a gap in r²SCAN is usually too narrow, so it needn't be nearer the real one than the gap without."], "caution": "Some of these results are doubtful; see the notes after them.", "values": {"host_band_gap_eV": 3.55, "stable_charges": [1, -1], "further_charges_may_be_stable": true, "transition_levels": [{"charges": "+1/-1", "above_valence_band_eV": 1.36, "below_conduction_band_eV": 2.19}], "formation_energy_with_fermi_level_at_valence_band_top_eV": {"+1": -0.65, "0": 0.78, "-1": 2.08}, "formation_energy_with_fermi_level_in_mid_gap_eV": 0.31, "growth_for_these_energies": {"favours_the_defect": "most", "chemical_potentials_from_elements_at_0_K_eV": {"Tl": -1.05, "Pb": -2.42}, "in_equilibrium_with": ["O₂ gas at 1000 K and 1 bar", "solid UO₂(SeO₃) from the Materials Project", "solid Tl₂Se₂O₅ (structure by analogy)"]}, "capture_of_a_carrier": {"charge_before": 0, "captures": "electron", "zero_phonon_line_eV": 2.25, "relaxation_energy_eV": null, "mean_phonon_energy_meV": null, "huang_rhys_factor": null, "classical_barrier_to_nonradiative_capture_eV": null, "emission_peak_if_radiative_eV": null, "emission_width_at_300_K_eV": null}}, "structure": {"cell": {"a": 11.955, "b": 5.922, "c": 11.464}, "sites": [["Pb", "2a", 0, 0.0082, 0], ["Pb", "2b", 0.5, 0.4377, 0.2003], ["U", "4c", 0.2481, 0.5039, 0.4454], ["Se", "2a", 0, 0.3531, 0.2516], ["Se", "2b", 0.5, 0.1043, 0.9326], ["Se", "4c", 0.2677, 0.1391, 0.669], ["O", "2a", 0, 0.0893, 0.1995], ["O", "2b", 0.5, 0.1993, 0.7948], ["O", "4c", 0.1073, 0.3318, 0.3503], ["O", "4c", 0.1529, 0.3249, 0.0313], ["O", "4c", 0.1652, 0.1975, 0.5692], ["O", "4c", 0.2197, 0.2508, 0.7951], ["O", "4c", 0.3463, 0.3406, 0.3589], ["O", "4c", 0.3518, 0.3509, 0.6135], ["O", "4c", 0.3902, 0.245, 0.9969]], "relaxed_in": "r²SCAN", "starting_structure": "a measured one from the Crystallography Open Database"}, "ground_state": {"method": "r²SCAN", "program": "our DFT code", "energy_above_hull_meV_per_atom": 0, "magnetic_order": "none"}, "notes_on_the_results": {"notes": ["Those differ slightly, which adds to the error of any difference between the runs, and can by itself fail a check.", "Charges from +1 to −1 were calculated, in a supercell of 96 atoms whose images lie 11.8 Å apart. There, at one mean-value k-point, away from Γ, VASP relaxed ten defect structures with PBEsol, and then, with r²SCAN, the best at each charge that the defect held. A relaxation stops, often at its first step in the second functional, once it is predicted to gain under 4 meV more in the first or 8 meV in the second, and that gain is counted. One that runs out of steps may have up to 50 meV left. The size correction (after Kumagai and Oba) uses a static permittivity of 8.1 to 18.6 by axis. Of two sites it is on the one that is lowest at a charge of −1, by 0.01 eV in PBEsol. Its other charges were started only there, and on another site its levels may differ.", "Aligned by the mean electrostatic potential, HSE06's valence-band top lies 0.44 eV below r²SCAN's, and its conduction-band bottom 0.94 eV above r²SCAN's, whose gap is 2.16 eV with the supercell's settings. These values leave out spin–orbit coupling, which narrows the ground state's gap by 0.19 eV. Unless it is said below, a deep level stays put while those edges move, so its depth changes by that edge's shift.", "The formation energies and levels are from single points in our DFT code with r²SCAN, at the same k-point, on the structures that VASP relaxed: the perfect cell's and the defect's at charges of +1, 0 and −1. The elements' energies are our DFT code's too, as the chemical potentials are. The structures, the spins, the orbitals that decide which states count and the relaxation that follows a capture are VASP's. So are r²SCAN's own gap and band edges above, and the energy by which the perfect crystal traps a carrier, which therefore compares only roughly with the energies here.", "The level (+1/−1) takes more than one electron at once, but there the charge 0 lies 0.06 eV higher, so near that a negative U isn't shown.", "At a charge of −1, it has 7 O at 2.60 to 2.99 Å, where Pb had 7 O at 2.39 to 2.91 Å, and lies 0.3 Å off the site. At a charge of +1, it has 7 O at 2.24 to 2.67 Å, where Pb had 7 O at 2.39 to 2.91 Å, and lies 0.4 Å off the site.", "At a charge of 0 the defect can capture an electron from the conduction-band bottom, which frees 2.25 eV. The energy that the atoms then give to phonons is too sensitive to the small forces that were left on the initial structure, so it isn't given, and nor is what follows from it. Any error in HSE06's gap passes into these energies. This capture is at the level (0/−1), 1.30 eV above the valence-band top and 2.25 eV below the conduction-band bottom. That isn't among the levels above, since the state at a charge of 0 misses being stable by 0.06 eV where it comes nearest. In that state, with one unpaired electron and 42% of the atoms' spin on one Tl, it has 7 O at 2.37 to 2.96 Å, where Pb had 7 O at 2.39 to 2.91 Å. The electron is taken from its band's edge, though by this method it first traps itself in this crystal, by 0.74 eV, which would lower the zero-phonon line by as much.", "Spin–orbit coupling is left out, and could move a level in the 6p shell of Tl by half an eV or more, though hardly one in its 6s shell. Much of the conduction-band bottom lies on U, whose 5f levels r²SCAN misplaces, so the defect's levels are less sure than usual.", "O₂ is taken as no richer than at 1000 K and 1 bar, and all else is at 0 K. With the Fermi level less than 0.65 eV above the valence-band top, or less than 1.47 eV below the conduction-band bottom, its energy is below zero, so it would form until it had pushed the Fermi level back.", "The remaining notes are on the crystal's structure and ground state.", "The ground state's band edges weren't searched for again with spin–orbit coupling, so its gap with that may be too wide."]}, "run_times": {"this_property": ["Our DFT code, r²SCAN single point (48 atoms, 12 k-points): 48 s on 4 vCPUs (AMD EPYC).", "Our DFT code, HSE06 single point (48 atoms, 8 k-points): 4.3 min on 32 vCPUs (AMD EPYC).", "Our DFT code, r²SCAN single point with band energies (48 atoms, 45 k-points, bands at 4 k-points): 28 s on 16 vCPUs (AMD EPYC).", "Our DFT code, r²SCAN DFPT Γ-point phonons, permittivity and Born charges with their ground state (48 atoms, 24 k-points, 96-point k-mesh for the field's response in a reduced basis): 5.6 h on 16 vCPUs (AMD EPYC).", "pydefect, finite-size charge corrections, 11 runs: 2 to 3 s each on 4 vCPUs (AMD EPYC), summing to 30 s.", "Our DFT code, r²SCAN single point, 4 runs (96 atoms, 1 k-point): from 4.4 min (charged cell) to 16 min (spin-polarised) on 4 vCPUs (Intel Xeon), summing to 32 min.", "Its runs, timed or not, include those on the perfect crystal, and any on an element, but not those behind its hull of competing phases."]}}